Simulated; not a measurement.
{"material": "amorphous Zr₇₁W₂₉ oxide", "family": "optical oxide films and glasses", "design": {"base": "Zr", "second": "W", "second_percent": 29, "third": null, "third_percent": 0, "fourth": null, "fourth_percent": 0}, "nominal_atomic_percent": {"O": 69.6, "W": 8.81, "Zr": 21.58}, "method": "The learned potential PET-MAD-S 1.6 cooled 6 melts of about 102 atoms (starting temperature 4200 to 4400 K) at 92 to 97 K/ps, with its pressure corrected to DFT's, to 45% of their starting temperature, and then to 300 K in a few ps. r²SCAN+rVV10 then relaxed each glass's atoms and volume at 0 K. Springs kept the hot anions from pairing. So fast a quench leaves more disorder than a real glass has, and the composition may really crystallise or unmix. VASP then calculated the cells in r²SCAN+rVV10 at one k-point, without spin. A cell counts as relaxed if no force is over 0.15 eV/Å. A learned potential proposes how the ions follow a strain or a field, and directions in which it slides are pinned. That can leave one cell's modulus a fifth too high. The moduli are Voigt's averages, an upper bound. Neighbours are counted within 1.32 times the cation's usual distance to its three nearest anions, and their means are over the cations. The mean bond length averages each kind of bond's median. The formation energy is from the elements' crystals and molecules, whose runs had their own cutoff and k-meshes, with no correction. The electrons' responses are plain r²SCAN's. The spectrum is of independent electrons on a finer mesh, with the empty bands raised by HSE06's shift. Tauc's line is fitted where α is 30,000 to 200,000 per cm, and no gap is given where it ends well below the cells' lowest transitions. The index is at 633 nm, from ε∞ in a finite field, with that spectrum's dispersion.", "check_against_measurements": {"summary": "Against measurements on dense films and bulk glasses of oxides and oxynitrides, this method's mean error, and its root-mean-square error in a change, were: density 1% low and 5% (45 cases); Young's modulus 18% low and 21% (29 cases); index 1% high and 3% (34 cases); dielectric constant κ 3% low and 37% (76 cases); Tauc gap 13% low and 23% (31 cases, and 1 with no value). Over amorphous materials of all sorts, they were 1% high and 2% for 50 bond lengths, and 1% high and 13% for 53 coordination numbers. No formation energy or thermal conductivity was compared.", "properties": {"density": {"bar": "met", "least_change_taken_as_resolved": "12%"}, "Young's modulus": {"bar": "missed, with an error in a change of 21% (23% among films), against a bar of 11% and 64% for predicting no change", "least_change_taken_as_resolved": "26%"}, "refractive index": {"bar": "missed, with an error in a change of 4.1% among films, against a bar of 3.5% and 19% for predicting no change", "least_change_taken_as_resolved": "7%"}, "dielectric constant κ": {"bar": "missed, with an error in a change of 37% (45% among films), against a bar of 15% and 90% for predicting no change", "least_change_taken_as_resolved": "57%"}, "Tauc gap": {"bar": "missed, with an error in a change of 23%, against a bar of 9% and 39% for predicting no change", "least_change_taken_as_resolved": "26%"}, "mean bond length": {"bar": "missed, with an error in a change of 2.7% among films, against a bar of 2% and 22% for predicting no change", "least_change_taken_as_resolved": "4%"}, "mean coordination number": {"bar": "missed, with an error in a change of 13% (15% among films), against a bar of 10% and 69% for predicting no change", "least_change_taken_as_resolved": "17%"}}}, "known_limit": "In the comparison with measurements, five of nine films with much La or Zr had a calculated κ of 1.6 to 1.8 times the measured one, though two of LaLuO₃ had a third too little. So a rise in κ that comes from adding either may not be real.", "density_g_per_cm3": {"mean": 5.81, "standard_error": 0.087, "cells": 6}, "youngs_modulus_gpa": {"mean": 92.664, "standard_error": 4.959, "cells": 6}, "refractive_index": {"mean": 2.11, "standard_error": 0.007, "cells": 4}, "static_dielectric_constant": {"mean": 18.744, "standard_error": 0.277, "cells": 4}, "tauc_gap_ev": {"mean": 4.242, "standard_error": 0.03, "cells": 4}, "mean_coordination": {"mean": 6.038, "standard_error": 0.064, "cells": 6}, "mean_bond_length_angstrom": {"mean": 2.061, "standard_error": 0.005, "cells": 6}, "formation_energy_ev_per_atom": {"mean": -3.146, "standard_error": 0.006, "cells": 6}, "reuss_lower_bound_on_youngs_modulus_gpa": 76.679, "neighbours": {"O": {"W": {"number": 0.657, "median_distance_angstrom": 1.853}, "Zr": {"number": 1.979, "median_distance_angstrom": 2.13}}, "W": {"O": {"number": 5.185, "median_distance_angstrom": 1.853}}, "Zr": {"O": {"number": 6.386, "median_distance_angstrom": 2.13}}}, "spectrum": {"note": "Near and below the gap it includes the defect states that so fast a quench leaves.", "photon_energy_ev": [3.2, 3.7, 4.2, 4.7, 5.2, 5.7, 6.2, 6.7, 7.2], "epsilon_2": [0.0, 0.0, 0.047, 0.416, 1.553, 2.954, 4.163, 4.755, 5.142]}, "notes_on_the_results": {"remarks": ["HSE06's highest filled and lowest empty levels at Γ, which may be a defect's, lie 4.00, 4.17, 4.24, 4.09 eV apart in the cells. It puts the six levels on each side of the gap 1.04 eV further apart, on average, than r²SCAN does.", "Tauc's line is fitted to the cells' mean r²SCAN spectrum of independent electrons, raised by that much, where α is 30,000 to 200,000 cm⁻¹. α first reaches 10,000 cm⁻¹ at 4.45 eV and 100,000 cm⁻¹ at 5.00 eV.", "The cells' own indices are 2.094, 2.113, 2.126, 2.108, and those cells' mean density is 5.723 g/cm³."]}, "run_times": ["melt and quench on the learned potential PET-MAD-S 1.6 (with VASP's single points, to correct its pressure), 6 runs (102 atoms): 6,960 to 7,863 s each on 4 vCPUs (AMD EPYC).", "r²SCAN+rVV10 relaxation in VASP, 6 runs (102 atoms): 382 to 1,984 s each on 16 vCPUs (AMD EPYC, Intel Xeon).", "r²SCAN response to a field in VASP, 4 runs (102 atoms): 2,537 to 3,721 s each on 16 vCPUs (AMD EPYC).", "r²SCAN+rVV10 force constants in VASP, 4 runs (102 atoms): 648 to 1,312 s each on 16 vCPUs (AMD EPYC).", "r²SCAN+rVV10 elastic constants in VASP, 6 runs (102 atoms): 834 to 1,888 s each on 16 vCPUs (AMD EPYC, Intel Xeon).", "HSE06 levels in VASP, 4 runs (102 atoms): 299 to 395 s each on 16 vCPUs (AMD EPYC, Intel Xeon).", "r²SCAN optical spectrum in VASP, 4 runs (102 atoms): 798 to 1,631 s each on 16 vCPUs (AMD EPYC, Intel Xeon)."]}